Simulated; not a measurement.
{"formula": "Ca3Y2Si3O12", "space_group": "Ia-3d", "property": "effective masses", "method": {"name": "r²SCAN without spin–orbit coupling or phonons, as the bare bands' conductivity masses, averaged over each edge's carriers at 300 K", "program": "The DFT code and BoltzTraP2 26.3.1", "known_error": "We have no test on bands as narrow as its holes', whose masses depend strongly on the functional, and whose real carriers often hop as small polarons, while in our tests the electrons' masses of 12 semiconductors were 8% off HSE06's."}, "notes": ["The distance to the next band is the least at one k-point, among the states within 0.1 eV of the edge.", "The remaining notes are on the crystal's structure and ground state.", "The gap in r²SCAN is typically 20 to 30% too narrow, by our tests."], "structure": {"cell": {"a": 12.546}, "sites": [["Ca", "24c", 0.125, 0, 0.25], ["Y", "16a", 0, 0, 0], ["Si", "24d", 0.375, 0, 0.25], ["O", "96h", 0.0415, 0.0543, 0.6642]], "relaxed_in": "r²SCAN", "starting_structure": "a calculated one from the Materials Project"}, "values": {"electron_mass_mₑ": 0.7, "electron_density_of_states_mass_mₑ": 0.68, "effective_density_of_conduction_states_at_300_K_per_cm3": 1.4e+19, "conduction_bottom_at": "Γ", "distance_to_the_next_conduction_band_eV": 0.92, "hole_mass_mₑ": 3.8, "hole_density_of_states_mass_mₑ": 4.2, "effective_density_of_valence_states_at_300_K_per_cm3": 2.2e+20, "valence_top_at": "Γ", "distance_to_the_next_valence_band_eV": 0.0}, "ground_state": {"method": "r²SCAN", "program": "dft", "energy_above_hull_meV_per_atom": 19, "magnetic_order": "none"}, "run_times": {"this_property": ["r²SCAN single point with band energies, 6 runs (80 atoms, 3×3×3 k-mesh): from 15 s (bands at 8 k-points) to 3.8 min (bands at 320 k-points) on 16 vCPUs, summing to 10 min.", "BoltzTraP2, band interpolation and Boltzmann transport (80 atoms, 21 bands, 66 irreducible k-points): 5 s on 4 vCPUs (Intel Xeon).", "Together these used 2.8 vCPU-hours."]}}